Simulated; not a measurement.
{"formula": "V5O12", "space_group": "C2", "property": "orbital make-up of the electronic states", "method": {"name": "r²SCAN+U (U = 1 eV on V), with Löwdin's projections of the states", "program": "our DFT code", "known_error": "In our tests on eleven compounds of Cr to Ni, VASP's U, which acts on other orbitals than our DFT code's, gave the d states 1 to 9 points more of the valence edge, in one made the lowest empty state another band's, and moved the d states' centre up by up to 0.4 eV and the anion's p down by up to 0.6 in the five where those were compared, while another choice of orbitals often changes a share by 10 to 60% of itself."}, "notes": ["Our DFT code projects the states on free atoms' orbitals, made orthogonal by Löwdin's method, and our own script averages over energy, so counts and shares are approximate.", "A shell's centre is the mean energy of the middle 80% of its filled states, over all its element's atoms, and its marks are the means around their 10% and 90% points. Its count includes its share of the bonds, so a formally empty shell has one too.", "What a shell has below the lowest energy that is counted, as in the 2s bands of N, O and F, is left out, so its count can be short.", "Energies are from the valence-band top, and states are counted down to −12 eV. A shell may have gaps between its marks, so its centre is a mean and needn't be a level. Weight in a distant band can pull a mark far out, and the centre too.", "The U lowers the filled states of the shell that it acts on and raises the empty ones, so these figures depend on its size.", "The shares of the highest filled and the lowest empty state are means over any states that are degenerate with them. Those within 0.3 eV can differ, since a flatter band nearby can outweigh that state.", "The rest of the states lies in shells that aren't named, such as most elements' outer s, or in no orbital, as between the atoms. Most metals' empty p shells aren't projected on, so their neighbours' counts and shares take in part of that weight.", "The remaining notes are on the crystal's structure and ground state.", "r²SCAN+U can choose the wrong magnetic order, or give one to a crystal that really has none.", "A U can give moments to a compound with one d electron that really has none, as it does the metal SrVO₃, and VO₂, whose ions really pair."], "caution": "The crystal's structure or ground state is in some doubt; see the notes after the results.", "values": {"filled_shells": {"V 3d": {"electrons_per_atom": 2.9, "centre_eV": -4.74, "lower_mark_eV": -6.3, "upper_mark_eV": -2.1}, "O 2p": {"electrons_per_atom": 4.7, "centre_eV": -3.94, "lower_mark_eV": -6.1, "upper_mark_eV": -2.0}}, "shares_within_0.3_eV_of_the_valence_band_top_percent": {"V 3d": 73, "O 2p": 26, "the rest": 2}, "shares_within_0.3_eV_of_the_conduction_band_bottom_percent": {"V 3d": 79, "O 2p": 19, "the rest": 2}, "shares_of_the_highest_filled_state_percent": {"V 3d": 66, "O 2p": 32, "the rest": 2}, "shares_of_the_lowest_empty_state_percent": {"V 3d": 83, "O 2p": 15, "the rest": 2}, "other_spins_edge_below_the_valence_band_top_eV": 1.39, "other_spins_edge_above_the_conduction_band_bottom_eV": 0.05, "top_and_bottom_have_opposite_spins": false}, "structure": {"cell": {"a": 5.37, "b": 8.171, "c": 8.945, "beta": 95.15}, "sites": [["V", "2a", 0, 0, 0], ["V", "2a", 0, 0.3849, 0], ["V", "2b", 0, 0.8193, 0.5], ["V", "4c", 0.2083, 0.1686, 0.2809], ["O", "4c", 0.048, 0.1911, 0.8678], ["O", "4c", 0.0487, 0.6859, 0.3569], ["O", "4c", 0.1141, 0.0131, 0.3745], ["O", "4c", 0.166, 0.5182, 0.888], ["O", "4c", 0.1779, 0.331, 0.4018], ["O", "4c", 0.1841, 0.862, 0.8965]], "relaxed_in": "r²SCAN+U (U = 1 eV on V)", "starting_structure": "a calculated one from the Alexandria database"}, "ground_state": {"method": "r²SCAN+U", "program": "our DFT code", "energy_above_hull_meV_per_atom": 109, "magnetic_order": "ferromagnetic", "kind_of_order_is_decided_in_this_method": false}, "notes_on_the_results": {"notes": ["The remaining notes are on the crystal's structure and ground state.", "Another structure of this formula, one from the Materials Project in space group P2_1/c, lies 81 meV per atom below the crystal.", "The magnetic order is undecided, since the lowest states are too close to rank with confidence.", "The electrons with a U may settle in several states, and this is the lowest that a search found in this cell."]}, "run_times": {"this_property": ["Our DFT code, r²SCAN+U single point with density of states (17 atoms, 196 k-points, 1,183-point k-mesh for the density of states, spin-polarised): 5.4 min on 16 vCPUs (AMD EPYC)."]}}